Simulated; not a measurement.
{"formula": "Ta2Cr3Si", "space_group": "P6_3/mmc", "property": "optical response and colour of a metal", "method": {"name": "r²SCAN", "program": "dft", "known_error": "In our tests on 21 metals, its reflectance near 633 nm missed the measured one by 4 percentage points in the median, but by 19 to 28 in copper, TiN and AuAl₂, and in an earlier test by 38 in VN."}, "notes": ["The spectrum is that of independent particles, without local fields or spin–orbit coupling. The free electrons' damping isn't calculated, but taken as 0.1 eV. The transitions between bands are smeared by 0.1 eV, and their lifetimes, which would smooth peaks and dips, are left out.", "A reflectance is a flat surface's at normal incidence, and the colour is that of its mirror reflection in daylight. They and ε are means over polarisations. The film is free-standing and has that mean ε, and the sunlight is AM1.5G. The sphere is far smaller than the wavelength, and a value for a range is a mean over photon energy.", "The lowest plasmon is taken as the first energy at which ε₁ rises through zero with an ε₂ under 2, or under 5 if that zero is sharp. The strongest peak of energy loss can lie far higher. Over 8 eV ε₁ often grazes zero, so the plasmon can be many eV wide, and another zero could have counted. Its energy hasn't been tested against measurement.", "The remaining notes are on the crystal's structure and ground state.", "r²SCAN puts the magnetic metals Cr, Fe and Co too low in energy beside many of their compounds, so one that has been made can seem unstable, most of all where that element is among its competing phases."], "structure": {"cell": {"a": 4.83, "c": 8.062}, "sites": [["Ta", "4f", "1/3", "2/3", 0.0649], ["Cr", "6h", 0.828, 0.656, 0.25], ["Si", "2a", 0, 0, 0]], "relaxed_in": "r²SCAN", "starting_structure": "a calculated one from the Materials Project"}, "values": {"unscreened_plasma_energy_of_free_electrons_eV": 2.59, "polarisation_of_plasmon_and_onset": "none, as they are those of the mean ε", "lowest_plasmon_eV": 22.04, "interband_onset_eV": null, "reflectance_percent": {"450 nm": 59, "550 nm": 60, "633 nm": 61, "650 nm": 61}, "permittivity_at_633_nm": {"ε1": 3.2, "ε2": 33}, "interband_ε2": {"0.5 eV": 86, "0.75 eV": 54, "1 eV": 40, "1.25 eV": 50, "1.5 eV": 42, "2 eV": 33, "3 eV": 21, "5 eV": 11}, "colour_CIELAB": {"L*": 82, "a*": 0, "b*": 1, "C*": 1}, "sunlight_absorbed_by_an_opaque_piece_percent": 39, "daylight_through_a_10_nm_film_percent": 14, "width_of_hyperbolic_range_eV": 0.0, "absorption_of_a_small_sphere_in_water_um2_per_um3": {"400 to 700 nm": 10, "700 to 1350 nm": 2.9}, "mean_interband_ε2_from_800_to_2500_nm": 50}, "ground_state": {"method": "r²SCAN", "program": "dft", "energy_above_hull_meV_per_atom": 22, "magnetic_order": "none"}, "notes_on_the_results": {"notes": ["The free electrons' plasma energy is 2.59 eV (2.6 across c and 2.7 along c). The mean ε₁ first rises through zero at 0.22 eV, but with an ε₂ of 99 that is too damped to count as a plasmon. The lowest zero that is sharp, or has little loss, is the plasmon at 22.04 eV.", "Up to 8 eV, the mean ε₂ of the transitions between bands has local peaks of 96 at 0.4 eV and 51 at 1.3 eV. It is already over 1 at 0.3 eV, the lowest energy that is looked at, so no onset is given. A clear window, in which it stays under 1 just above the plasmon, is looked for only where the plasmon lies under 5 eV.", "At 633 nm, by axis, ε is 7.1 + 33i across c and −4.7 + 34i along c. Depending on the polarisation, it reflects 59% across c and 64% along c, a contrast of 5 points.", "The absorption of a small sphere of it in water has no strong, clear peak between 0.5 and 5 eV, but rises to 47 μm² per μm³ by 5 eV. The sphere's plasmon needs ε₁ near −3.5 and a small ε₂.", "From 1.81 eV to 2.58 eV, ε₁ is negative for one polarisation and positive for another, and that is the widest of several such stretches. But to count as hyperbolic it has to be larger in size than ε₂ in both, and no such range is 0.05 eV wide. Within that stretch it comes nearest at 1.92 eV, where ε is 7.2 + 33i across c and −5.0 + 36i along c."]}, "run_times": {"this_property": ["r²SCAN single point with independent-particle optics (12 atoms, 486 k-points, 175 bands, k·p interpolation between the k-points): 1.9 min on 4 vCPUs (Intel Xeon)."]}}